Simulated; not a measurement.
{"formula": "Rb2K2IrO4", "space_group": "C2/m", "property": "Bader charges", "method": {"name": "r²SCAN, with Bader's analysis of the density", "program": "our DFT code", "known_error": "In our tests on over 100 crystals, our DFT code's and VASP's mean charges of an element differed by 0.01 e in the median, and by about 0.3 e at most, in perchlorates, where our DFT code's match a calculation with all the electrons."}, "notes": ["A Bader charge is not an oxidation state: in a salt it's usually smaller, and in an alloy it also counts how the atoms share the space.", "Our own script averages the atoms' charges, and gives any maximum of the density on a bond between two like atoms of a non-metal or metalloid to those atoms.", "The values leave out spin–orbit coupling.", "The remaining notes are on the crystal's structure and ground state.", "With spin–orbit coupling a gap in r²SCAN is usually too narrow, so it needn't be nearer the real one than the gap without.", "The magnetic orders were compared without spin–orbit coupling, which is strong on Ir, and can change which is lowest.", "r²SCAN can choose the wrong magnetic order, or give one to a crystal that really has none."], "caution": "The crystal's structure or ground state is in some doubt; see the notes after the results.", "structure": {"cell": {"a": 9.67, "b": 6.435, "c": 6.057, "beta": 107.53}, "sites": [["Rb", "4i", 0.3834, 0, 0.1631], ["K", "4i", 0.195, 0, 0.5914], ["Ir", "2a", 0, 0, 0], ["O", "8j", 0.1124, 0.2098, 0.1994]], "relaxed_in": "r²SCAN", "starting_structure": "a calculated one, made by putting other elements into a structure from the Materials Project or the Crystallography Open Database and relaxing it with the learned potential PET-OMat"}, "values": {"mean_charges_e": {"Rb": 0.82, "K": 0.82, "Ir": 1.34, "O": -1.16}, "mean_basin_volumes_Å3": {"Rb": 25.9, "K": 20.2, "Ir": 20.2, "O": 16.8}}, "ground_state": {"method": "r²SCAN", "program": "our DFT code", "energy_above_hull_meV_per_atom": 0, "magnetic_order": "antiferromagnetic"}, "notes_on_the_results": {"notes": ["The remaining notes are on the crystal's structure and ground state.", "Without a U, the gap in r²SCAN of a compound with moments on an open d shell can be several times too narrow."]}, "run_times": {"this_property": ["Our DFT code, r²SCAN single point with Bader charges (18 atoms, 120 k-points, spin-polarised): 31 s on 16 vCPUs (Intel Xeon)."]}}